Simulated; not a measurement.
{"formula": "Ag2AlCl6", "space_group": "C2/c", "property": "electric field gradients and quadrupole couplings", "method": {"name": "r²SCAN+rVV10", "program": "dft", "known_error": "In our tests on 74 crystals, 83 quadrupole couplings of various elements lay typically 10% from the measured ones, and within 25% four times in five, though small ones can be far off."}, "notes": ["The gradients are for atoms at rest. Vzz is the tensor's principal value of largest size. A coupling is the size of eQVzz/h, for the isotope's tabulated quadrupole moment Q (Stone, IAEA, INDC(NDS)-0833, 2021). A site's number counts its element's sites in the structure's order."], "caution": "Some of these results are doubtful; see the notes after them.", "structure": {"cell": {"a": 11.976, "b": 15.493, "c": 5.084, "beta": 114.6}, "sites": [["Ag", "8f", 0.1353, 0.0897, 0.1042], ["Al", "4e", 0, 0.6666, 0.25], ["Cl", "8f", 0.1132, 0.4129, 0.6179], ["Cl", "8f", 0.12, 0.2553, 0.1109], ["Cl", "8f", 0.1307, 0.0789, 0.6026]], "relaxed_in": "r²SCAN+rVV10", "starting_structure": "a calculated one from the Alexandria database"}, "values": {"sites": {"Ag": {"Vzz_1e21_V_per_m2": 7.47, "asymmetry": 0.34}, "Al": {"Vzz_1e21_V_per_m2": -0.7, "asymmetry": 0.69, "isotope": "27Al", "quadrupole_coupling_size_MHz": 2.49, "highest_NQR_line_MHz": 0.694}, "Cl1": {"Vzz_1e21_V_per_m2": 12.4, "asymmetry": 0.39, "Vzz_axis": "towards a neighbouring Al", "isotope": "35Cl", "quadrupole_coupling_size_MHz": 24.5, "highest_NQR_line_MHz": 12.6}, "Cl2": {"Vzz_1e21_V_per_m2": 12.7, "asymmetry": 0.72, "Vzz_axis": "at 18° to its shortest bond (to Al)", "isotope": "35Cl", "quadrupole_coupling_size_MHz": 25.0, "highest_NQR_line_MHz": 13.6}, "Cl3": {"Vzz_1e21_V_per_m2": 13.3, "asymmetry": 0.76, "Vzz_axis": "along c (towards a neighbouring Ag)", "isotope": "35Cl", "quadrupole_coupling_size_MHz": 26.2, "highest_NQR_line_MHz": 14.3}}}, "ground_state": {"method": "r²SCAN+rVV10", "program": "dft", "energy_above_hull_meV_per_atom": 12, "magnetic_order": "none"}, "notes_on_the_results": {"notes": ["By Löwdin's projections, Cl1's p orbital along the axis of Vzz holds 1.69 electrons, and the two across it 1.89 each on average; Cl2's p orbital along the axis of Vzz holds 1.69 electrons, and the two across it 1.89 each on average; Cl3's p orbital along the axis of Vzz holds 1.71 electrons, and the two across it 1.89 each on average. These counts move charge from anions to cations, so they compare only between sites with like neighbours, and to about 0.03 electron. In our tests such counts followed large changes of a gradient, but not always those of about 10%.", "At Ag and Al, a coarser mesh of k-points may change the gradient by up to a quarter, or by 0.04 × 10²¹ V/m² where it is small.", "The remaining notes are on the crystal's structure and ground state.", "Started from a learned potential's guess instead, DFT relaxes the crystal into another form, with space group C2/c and 23.71 Å³ per atom, which is 5 meV per atom lower.", "By the formula's charges, there are holes on its Ag or its anions, which r²SCAN+rVV10 may spread too far. So the real crystal may have moments or a gap, as most other salts with such holes do in our calculations."]}, "run_times": {"this_property": ["r²SCAN+rVV10 single point with electric field gradients, 2 runs (18 atoms): 18 s (225 k-points) and 30 s (432 k-points) on 16 vCPUs (Intel Xeon).", "r²SCAN+rVV10 single point (18 atoms, 225 k-points): 37 s on 16 vCPUs (Intel Xeon).", "Together these used 23 vCPU-minutes."]}}